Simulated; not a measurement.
{"formula": "CaAgAu2Ga2", "space_group": "P-3m1", "property": "surface energy and work function", "of": {"face": "(0 0 0 1)", "terminations": ["AuGa, with Ag at 1.43 Å beneath it as cut", "Ca, with AuGa at 1.98 Å beneath it as cut"]}, "method": {"name": "r²SCAN on a slab", "program": "dft", "known_error": "In our r²SCAN tests, work functions were 0.2 eV too low on average and up to 0.7 (37 faces of 16 crystals), and five elements' mean surface energies within 21% of measurement; compounds' are untested."}, "notes": ["The surface stress is rough: in our test on one face of a metal, it went from 0.8 to 1.9 N/m with the mesh and the thickness.", "The cut breaks 17.4 Ca–Au (3.23 Å), 17.4 Ca–Ga (3.27 Å) and 5.8 Ca–Ag (3.41 Å) bonds per nm², for the two new faces together.", "The slab's two sides differ, so its energy and stress are their means, and any pair of numbers is in the order of the terminations.", "The slab is bare and stoichiometric. A learned potential (PET-OMat) chose its cut and starting positions, from which r²SCAN relaxed it, with its middle held. A reconstruction may have been missed, and no other thickness was tried.", "The values leave out spin–orbit coupling."], "structure": {"cell": {"a": 4.463, "c": 6.825}, "sites": [["Ca", "1a", 0, 0, 0], ["Ag", "1b", 0, 0, 0.5], ["Au", "2d", "1/3", "2/3", 0.2865], ["Ga", "2d", "1/3", "2/3", 0.7053]], "relaxed_in": "r²SCAN", "starting_structure": "a calculated one from the Alexandria database", "slab": {"atoms": 12, "thickness_A": 13.6, "surface_cell": {"a": 4.46, "b": 4.46, "gamma": 120.0}}}, "values": {"mean_surface_energy_J_per_m2": 0.92, "work_function_eV": [4.55, 2.79], "mean_tensile_surface_stress_averaged_over_directions_N_per_m": 0.1, "outer_atoms_move_out_from_slab_middle_A": [{"Au": -0.2, "Ga": 0.04}, {"Ca": -0.2}]}, "ground_state": {"method": "r²SCAN", "program": "dft", "energy_above_hull_meV_per_atom": 18, "magnetic_order": "none"}, "notes_on_the_results": {"notes": ["Another cut of this face gives 0.88 J/m²."]}, "run_times": {"this_property": ["The learned potential PET-OMat, first guess at the structure, which DFT may not use (6 atoms): 7 s on 4 vCPUs (Intel Xeon).", "The learned potential PET-OMat, screening and relaxations of candidate slabs, 3 runs (at most 112 atoms): from 26 s (1 face) to 4.5 min (12 faces) on 16 vCPUs (AMD EPYC), summing to 5.9 min.", "r²SCAN relaxation in a fixed cell, 5 runs (cell with vacuum): from 11 s (12 atoms, 81 k-points, 5 steps) to 3.5 min (48 atoms, 30 k-points, 5 steps) on 16 vCPUs, summing to 7.3 min.", "r²SCAN single point, 6 runs: from 21 s (12 atoms, 910 k-points) to 2.0 min (24 atoms, 104 k-points, cell with vacuum) on 16 vCPUs, summing to 6.9 min.", "r²SCAN single point, 4 runs: from 27 s (6 atoms, 1,690 k-points) to 1.7 min (6 atoms, 1,768 k-points) on 4 vCPUs (Intel Xeon), summing to 4.0 min.", "Together these used 5.6 vCPU-hours.", "These runs were for 5 cuts of its faces together."]}}